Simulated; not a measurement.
{"formula": "C4H20I8N2O4Sb2", "space_group": "P2_1/c", "property": "band gap", "method": {"name": "HSE06, without phonons or spin–orbit coupling, but for the values that name the coupling", "program": "dft", "known_error": "In our tests on 150 semiconductors to which it gave 1 to 4 eV, HSE06 missed the measured gap by 0.3 eV on average, and was up to about 1 eV too narrow in ionic ones."}, "notes": ["HSE06's band edges were sought on its k-mesh, at points where the ground state's bands lie at or near their edges, and where its own levels pointed to a narrower gap. So a place that symmetry doesn't fix is usually taken from those bands, and is only rough.", "The change that spin–orbit coupling makes to the gap is from HSE06 made self-consistent with it.", "HSE06's band edges weren't searched for again with the coupling, so its gap with that may really be narrower.", "In our tests on 16 gaps under 4 eV, HSE06 with the coupling was 0.2 eV narrower than measured on average, and it can be 1 eV narrower in an ionic crystal.", "Coordinates of k are in the reciprocal axes of the conventional cell."], "caution": "The crystal's structure or ground state is in some doubt; see the notes after the results.", "structure": {"cell": {"a": 7.239, "b": 12.885, "c": 13.917, "beta": 94.2}, "sites": [["N", "4e", 0.0275, 0.0831, 0.0682], ["H", "4e", 0.0247, 0.03, 0.8279], ["H", "4e", 0.0823, 0.1739, 0.9479], ["H", "4e", 0.107, 0.6126, 0.4306], ["H", "4e", 0.1185, 0.1248, 0.1144], ["H", "4e", 0.1725, 0.5535, 0.6063], ["H", "4e", 0.2357, 0.0677, 0.9721], ["H", "4e", 0.3702, 0.2284, 0.1843], ["H", "4e", 0.3831, 0.1172, 0.2234], ["H", "4e", 0.3805, 0.6865, 0.5], ["H", "4e", 0.4323, 0.6284, 0.4105], ["Sb", "4e", 0.2587, 0.519, 0.0894], ["C", "4e", 0.0287, 0.5273, 0.6009], ["C", "4e", 0.0912, 0.0925, 0.969], ["O", "4e", 0.3461, 0.626, 0.4612], ["O", "4e", 0.3569, 0.156, 0.1642], ["I", "4e", 0.0726, 0.6222, 0.9008], ["I", "4e", 0.1215, 0.6811, 0.2039], ["I", "4e", 0.4042, 0.1519, 0.4389], ["I", "4e", 0.4341, 0.0875, 0.7587]], "relaxed_in": "r²SCAN+rVV10", "starting_structure": "a measured one from the Crystallography Open Database"}, "values": {"band_gap_eV": 2.6, "gap_type": "indirect, but nearly direct", "valence_top_at": "Γ", "conduction_bottom_at": "near k = (0.06, 0.35, 0.47)", "least_direct_gap_eV": 2.62, "least_direct_gap_at": "Γ", "band_gap_with_spin_orbit_eV": 2.28, "gap_type_with_spin_orbit": "direct, or nearly so", "least_direct_gap_with_spin_orbit_eV": 2.28}, "ground_state": {"method": "r²SCAN+rVV10", "program": "dft", "energy_above_hull_meV_per_atom": 46, "band_gap_eV": 2.21, "band_gap_with_spin_orbit_eV": 1.92, "magnetic_order": "none"}, "notes_on_the_results": {"notes": ["At their nearest, the two edges' k-points lie 0.28 Å⁻¹ apart.", "The remaining notes are on the crystal's structure and ground state.", "The ground state's band edges weren't searched for again with spin–orbit coupling, so its gap with that may be too wide."]}, "run_times": {"this_property": ["HSE06 single point with band energies, 2 runs (80 atoms, 4 k-points): 53 s (bands at 2 k-points) and 2.0 min (bands at 7 k-points) on 32 vCPUs (Intel Xeon).", "HSE06+SOC single point with band energies (80 atoms, 4 k-points, bands at 2 k-points): 15 min on 32 vCPUs (Intel Xeon).", "Together these used 9.5 vCPU-hours."]}}